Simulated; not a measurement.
{"formula": "Cu2ZnSnSe3S", "space_group": "P1", "property": "orbital make-up of the electronic states", "method": {"name": "r²SCAN, with Löwdin's projections of the states", "program": "our DFT code", "known_error": "In our tests on 61 crystals, our DFT code and VASP agreed within 0.05 eV on a centre and 1 point on a share nine times in ten, but another choice of orbitals often changes a share by 10 to 60% of itself, and typically moves a centre by 0.1 eV, or by 0.3 for an early metal's d and 0.7 for a metal's p."}, "notes": ["Our DFT code projects the states on free atoms' orbitals, made orthogonal by Löwdin's method, and our own script averages over energy, so counts and shares are approximate.", "A shell's centre is the mean energy of the middle 80% of its filled states, over all its element's atoms, and its marks are the means around their 10% and 90% points. Its count includes its share of the bonds, so a formally empty shell has one too.", "In our tests against measurement (in arXiv:1505.05245 and arXiv:2007.11150), r²SCAN put the d states of Zn and Cd 1.6 to 3.2 eV too high.", "Energies are from the valence-band top, and states are counted down to −12 eV, or −17 for Zn 3d, Sn 5s, Sn 5p, Se 4p and S 3p. A shell may have gaps between its marks, so its centre is a mean and needn't be a level. Weight in a distant band can pull a mark far out, and the centre too.", "The shares of the highest filled and the lowest empty state are means over any states that are degenerate with them. Those within 0.3 eV can differ, since a flatter band nearby can outweigh that state.", "The rest of the states lies in shells that aren't named, such as most elements' outer s, or in no orbital, as between the atoms. At the lowest empty state it is so large that the named shells are a poor description. Most metals' empty p shells aren't projected on, so their neighbours' counts and shares take in part of that weight.", "These states are calculated without spin–orbit coupling, which would split Se 4p and Sn 5p, and could mix or swap the make-up of the band edges.", "The remaining notes are on the crystal's structure and ground state.", "The ground state's two gaps alone don't show whether spin–orbit coupling has inverted the bands.", "r²SCAN puts Cu's and Ag's filled d levels too high, so such a compound's gap is typically 0.6 to 1.1 eV too narrow, and can close."], "caution": "Some of these results are doubtful; see the notes after them.", "values": {"filled_shells": {"Cu 3d": {"electrons_per_atom": 9.8, "centre_eV": -1.91, "lower_mark_eV": -3.7, "upper_mark_eV": -0.8}, "Zn 3d": {"electrons_per_atom": 10.0, "centre_eV": -7.39, "lower_mark_eV": -7.6, "upper_mark_eV": -6.9}, "Sn 5s": {"electrons_per_atom": 1.3, "centre_eV": -8.7, "lower_mark_eV": -14.5, "upper_mark_eV": -4.3}, "Sn 5p": {"electrons_per_atom": 2.0, "centre_eV": null, "lower_mark_eV": null, "upper_mark_eV": -2.0}, "Se 4p": {"electrons_per_atom": 4.8, "centre_eV": -3.71, "lower_mark_eV": -6.2, "upper_mark_eV": -1.0}, "S 3p": {"electrons_per_atom": 4.9, "centre_eV": -4.28, "lower_mark_eV": -6.6, "upper_mark_eV": -1.3}}, "shares_within_0.3_eV_of_the_valence_band_top_percent": {"Cu 3d": 45, "Se 4p": 39, "S 3p": 11, "Sn 5p": 1, "Zn 3d": 1, "the rest": 3}, "shares_within_0.3_eV_of_the_conduction_band_bottom_percent": {"Se 4p": 30, "Sn 5s": 18, "Cu 3d": 10, "S 3p": 7, "the rest": 35}, "shares_of_the_highest_filled_state_percent": {"Cu 3d": 44, "Se 4p": 38, "S 3p": 15, "Zn 3d": 1, "the rest": 2}, "shares_of_the_lowest_empty_state_percent": {"Se 4p": 25, "Sn 5s": 19, "Cu 3d": 8, "S 3p": 3, "the rest": 45}}, "structure": {"cell": {"a": 5.624, "b": 5.628, "c": 6.874, "alpha": 114.06, "beta": 113.92, "gamma": 90.15}, "sites": [["Cu", "1a", 0, 0, 0], ["Cu", "1a", 0.2948, 0.7635, 0.5278], ["Zn", "1a", 0.5274, 0.4821, 0.0081], ["Sn", "1a", 0.7695, 0.2396, 0.5152], ["Se", "1a", 0.1619, 0.6408, 0.775], ["Se", "1a", 0.3737, 0.3729, 0.254], ["Se", "1a", 0.9129, 0.8533, 0.2542], ["S", "1a", 0.6445, 0.1124, 0.771]], "relaxed_in": "r²SCAN", "starting_structure": "a calculated one from the Materials Project"}, "ground_state": {"method": "r²SCAN", "program": "our DFT code", "energy_above_hull_meV_per_atom": 16, "magnetic_order": "none"}, "notes_on_the_results": {"notes": ["Part of Sn 5p lies far down, among the s bands, which pull its lower mark down to −13.9 eV, and can pull its centre too, which comes out at −6.03 eV, so neither is given as a value.", "At the conduction-band bottom the band is so light that few k-points lie near it, so the shares within 0.3 eV of it may be off by 10 points."]}, "run_times": {"this_property": ["Our DFT code, r²SCAN single point with density of states (8 atoms, 180 k-points, 1,210-point k-mesh for the density of states): 65 s on 16 vCPUs (AMD EPYC)."]}}